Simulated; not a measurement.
{"formula": "NiF2", "space_group": "P4_2/mnm", "property": "barrier to an ion's migration", "of": {"ion": "F", "charge": -1, "mechanism": "vacancy", "path": "the easiest"}, "method": {"name": "r²SCAN+U (U = 2.4 eV on Ni) in a supercell, on paths from nudged elastic bands in the learned potential PET-OMat", "program": "The DFT code, with UPET 0.3.1 and ASE 3.30 for the paths", "known_error": "For halide vacancies in seven simple salts in our tests, plain r²SCAN missed measured barriers by about 0.15 eV on average, and made the fluorides' too low; none of those tests was on a magnet."}, "notes": ["The barrier is the least energy, above the lowest form of one isolated vacancy, at which the hops that were found join into an endless path. The energy to make the vacancy, its binding to other defects, and zero-point motion are left out.", "The supercell has 48 atoms and repeats every 9.0 Å, with the crystal's lattice held. The vacancy is made by removing F⁻, against a uniform background charge, so no polaron goes with it.", "Each energy has its own size correction, for the strain between the defect and its periodic copies, which the potential finds in a cell of 288 atoms.", "The search follows a limited number of forms and hops, and can miss a lower path.", "Fixed settings of the search for hops, unless a run says otherwise: BFGS relaxes the defect's forms to 0.015 eV/Å or for 150 steps, whichever comes first. Each hop is first relaxed halfway along, in up to 5 of the roomiest ways past the atoms in between. Only hops that may bear on a barrier, and a few more, get a band, by one of those ways. Another way gets one only if its middle lies below that band's top, so a lower way can be missed. A band starts with 5 to 9 images between its ends, and has springs of 1 eV/Å² and the improved tangent. FIRE moves it to 0.3 eV/Å or for 25 steps, and then, with its top image climbing and looser limits for the others, to 0.04 eV/Å or for 80 steps. A band that passes a resting place is split there. A top image that hasn't settled is then moved on its own, by BFGS. A hop is given up if its ends relax to other places, if over 0.12 eV/Å is left on its top image, or if an atom jumps over 2.2 Å between images. In a larger cell BFGS relaxes each form and saddle to 0.01 eV/Å or for 110 steps, with a saddle kept from moving along its unstable mode, or along its band if none is found. It counts as lost there if its fastest atom's distance to one of its 4 nearest neighbours changes by over 0.3 Å. Any band still running 120 minutes into the search is stopped, and so is any relaxation at 180 minutes.", "Fixed settings of the denser bands in PET-OMat: up to 12 hops that still have no saddle, and may decide the easiest path or the barrier that was asked for, get such bands from two starts, and keep the lower. Those have 7 to 35 images between their ends, whatever number the run has set, and springs of 5 eV/Å². FIRE moves them whole for up to 250 steps, and only then do their top images climb, by BFGS. They are given up 220 minutes into the search, and in this potential the search's other two limits on time are 180 minutes longer than usual.", "Fixed settings of DFT's correction of a hop: it takes up to 10 quasi-Newton steps, which start from the potential's force constants and move no atom over 0.2 Å. They end once the next is predicted to change the energy by under 0.02 eV, or 0.06 after the last that is allowed, and that change is added. A saddle whose first forces reach 0.15 eV/Å (rms) is also tested by a step off it, if any step is left.", "The remaining notes are on the crystal's structure and ground state.", "In our tests on five chlorides and bromides, the gap in r²SCAN with a U was up to 1.5 eV too narrow. We have tested no fluoride, whose gap may be several eV too narrow.", "r²SCAN+U can choose the wrong magnetic order, or give one to a crystal that really has none."], "caution": "Some of these results are doubtful; see the notes after them.", "values": {"barrier_eV": 0.81, "path_crosses_the_crystal": "in all three directions", "hops_calculated_in_DFT": [{"between": "two F sites", "length_Å": 2.84, "saddle_above_the_lowest_form_eV": 0.81}], "neighbours_of_the_moving_ion": {"at_the_limiting_saddle": "2 Ni at 1.91 to 2.17 Å and 5 F at 2.51 to 2.81 Å", "nearest_other_atom_there": "Ni at 2.60 Å", "nearest_Ni_there_had_they_not_moved": "1.79 to 2.27 Å", "nearest_Ni_when_it_is_on_its_lattice_site": "3 at 2.01 Å"}, "size_correction_in_the_barrier_eV": -0.06, "by_the_learned_potential_alone": {"barrier_eV": 0.84, "energies_along_the_limiting_hop_without_size_correction_eV": [0.0, 0.3, 0.73, 0.89, 0.62, 0.13, 0.01], "limiting_hop_bows_by_Å": 0.4}}, "structure": {"cell": {"a": 4.663, "c": 3.073}, "sites": [["Ni", "2a", 0, 0, 0], ["F", "4f", 0.303, 0.303, 0]], "relaxed_in": "r²SCAN+U (U = 2.4 eV on Ni)", "starting_structure": "a measured one from the Crystallography Open Database"}, "ground_state": {"method": "r²SCAN+U", "program": "dft", "energy_above_hull_meV_per_atom": 0, "magnetic_order": "antiferromagnetic"}, "notes_on_the_results": {"notes": ["The potential's own figures, the neighbours at the saddle and the size corrections come from structures that the learned potential PET-OMat relaxed and DFT didn't. The potential was trained on PBE, and has no notion of charge.", "For the vacancy and the saddle, DFT's energy is that of a structure which the potential relaxed and DFT didn't, since DFT's forces on it were already small.", "The supercell's net moment is 0.0 μB with the vacancy at rest, and 0.0 at the saddle. Each was started from one pattern of spins, and other states of the spins or orbitals, which weren't searched, could shift the barrier.", "On the potential's vacancy and saddle, r²SCAN+U found forces of 0.06 eV/Å (rms), for which the change from relaxing, under 0.02 eV, was only estimated.", "Of 6 candidate hops, the potential has a finished band for 4. With no correction for the cell's size, it has the limiting hop's top at 0.89 eV. The lowest hops that this calculation left to the potential are one of 2.60 Å along ⟨110⟩, with its top at 1.10 eV; one of 3.07 Å along c, at 1.41 eV; one of 3.37 Å in the ab plane, at 1.56 eV. Those with no finished band include one of 4.02 Å, whose roughly relaxed middle lies at 4.46 eV.", "To the potential this lattice is squeezed, with a mean pressure of 3.9 GPa, which can shift its own values. PET-OMat learned the oxides and fluorides of Ni with a Hubbard U. PET-OMat takes no spins as input, and learned mostly from parallel ones.", "In the supercell the potential has 0.89 eV for the saddle that limits its own easiest path, and on the same structures, with no atom moved, a second potential, MACE-MPA-0, has 0.99 eV."]}, "run_times": {"this_property": ["The learned potential PET-OMat, relaxations and nudged elastic bands for a vacancy's hops, then single points of the smaller cell in MACE-MPA-0 (47 atoms, at least 4 paths, minima and saddles relaxed again with 287 atoms): 2.5 min on 16 vCPUs (AMD EPYC).", "The learned potential PET-OMat, finite-difference Hessian to precondition DFT's steps, 2 runs (47 atoms): 26 to 45 s each on 4 vCPUs (AMD EPYC).", "r²SCAN+U single point, 2 runs (47 atoms, 1 k-point, spin-polarised, charged cell): 17 s each on 4 vCPUs (AMD EPYC).", "Together these used 46 vCPU-minutes."]}}